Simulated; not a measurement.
{"formula": "CdZnTe2", "space_group": "P3m1", "property": "point defect", "of": {"defect": "Li on Zn's site"}, "method": {"name": "r²SCAN+rVV10 supercell at one k-point, searched from several starting structures in PBEsol, corrected for its size, and set against HSE06's band edges", "program": "VASP 6.6.1, with our DFT code for the band edges and the permittivity, and pydefect 0.10.1 for the correction", "known_error": "Twenty-four acceptors' levels were 0.26 eV from measured ones on average, and mostly too deep; formation energies were 0.5 eV off for Schottky and Frenkel pairs, nearly all in halides, and a like calculation of neutral oxygen vacancies was 0.8 eV off."}, "notes": ["Charges from +1 to −1 were calculated, in a supercell of 48 atoms whose images lie 11.5 Å apart. There, at one mean-value k-point, away from Γ, VASP relaxed eight defect structures with PBEsol, and then, with r²SCAN+rVV10, the best at each charge that the defect held. A relaxation stops, often at its first step in the second functional, once it is predicted to gain under 4 meV more in the first or 8 meV in the second, and that gain is counted. One that runs out of steps may have up to 50 meV left. The size correction (after Kumagai and Oba) uses a static permittivity of 10.1 to 10.5 by axis.", "Only the nearest neighbours are listed, so longer bonds may be left out.", "The remaining notes are on the crystal's structure and ground state.", "The gap in r²SCAN+rVV10 is typically 20 to 30% too narrow, by our tests.", "With spin–orbit coupling a gap in r²SCAN+rVV10 is usually too narrow, so it needn't be nearer the real one than the gap without."], "structure": {"cell": {"a": 4.434, "c": 7.355}, "sites": [["Cd", "1a", 0, 0, 0], ["Zn", "1b", "1/3", "2/3", 0.4924], ["Te", "1a", 0, 0, 0.3819], ["Te", "1b", "1/3", "2/3", 0.8508]], "relaxed_in": "r²SCAN+rVV10", "starting_structure": "a calculated one from the Alexandria database"}, "values": {"host_band_gap_eV": 1.69, "stable_charges": [0, -1], "transition_levels": [{"charges": "0/-1", "above_valence_band_eV": 0.08, "below_conduction_band_eV": 1.61, "kind": "shallow acceptor"}], "formation_energy_with_fermi_level_at_valence_band_top_eV": {"0": 0.59, "-1": 0.67}, "formation_energy_with_fermi_level_in_mid_gap_eV": -0.17, "growth_for_these_energies": {"favours_the_defect": "most", "chemical_potentials_from_elements_at_0_K_eV": {"Li": -1.77, "Zn": -1.07}, "in_equilibrium_with": ["the phases into which the crystal would decompose, in its place", "elemental Te", "solid ZnTe from the Materials Project", "solid Li₂Te from the Materials Project"]}}, "ground_state": {"method": "r²SCAN+rVV10", "program": "our DFT code", "energy_above_hull_meV_per_atom": 25, "magnetic_order": "none"}, "notes_on_the_results": {"notes": ["Aligned by the mean electrostatic potential, HSE06's valence-band top lies 0.23 eV below r²SCAN+rVV10's, and its conduction-band bottom 0.22 eV above r²SCAN+rVV10's, whose gap is 1.24 eV with the supercell's settings. These values leave out spin–orbit coupling, which narrows the ground state's gap by 0.27 eV. Unless it is said below, a deep level stays put while those edges move, so its depth changes by that edge's shift.", "The level (0/−1) is shallow: no deeper state of its hole was found by a search that began in PBEsol, and a hydrogen-like model with a calculated band mass of 0.61 free-electron masses binds it by roughly 0.08 eV.", "At a charge of −1, it has 4 Te at 2.69 to 2.76 Å, where Zn had 4 Te at 2.64 to 2.69 Å.", "These energies put the crystal 25 meV per atom above its competing phases of other formulas, which is within the functional's error, so it is taken as level with them, which narrows the chemical potentials' range or fixes them.", "With the Fermi level less than 1.02 eV below the conduction-band bottom its energy is below zero, so it would form until it had pushed the Fermi level back.", "The remaining notes are on the crystal's structure and ground state.", "Another structure of this formula, one from the Materials Project in space group I-42d, lies 22 meV per atom below the crystal."]}, "run_times": {"this_property": ["Our DFT code, r²SCAN single point, 2 runs (4 atoms): 3 s (75 k-points) and 6 s (375 k-points) on 4 vCPUs (AMD EPYC).", "Our DFT code, r²SCAN single point with band energies, 2 runs (4 atoms, 75 k-points): 4 s (bands at 7 k-points) and 7 s (bands at 68 k-points) on 4 vCPUs (AMD EPYC).", "Our DFT code, HSE06 single point (4 atoms, 144 k-points): 20 s on 16 vCPUs (AMD EPYC).", "Our DFT code, r²SCAN single point with band energies (4 atoms, 196 k-points, bands at 4 k-points): 6 s on 4 vCPUs (AMD EPYC).", "Our DFT code, r²SCAN DFPT Γ-point phonons, permittivity and Born charges with their ground state (4 atoms, 240 k-points, 756-point k-mesh for the density and further k-points of its own for the field's response): 38 s on 16 vCPUs (AMD EPYC).", "pydefect, finite-size charge corrections, 7 runs: 2 s each on 4 vCPUs (AMD EPYC), summing to 14 s.", "Its runs, timed or not, include those on the perfect crystal, and any on an element, but not those behind its hull of competing phases."]}}